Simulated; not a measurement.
{"formula": "Li2CoF4", "space_group": "C2/m", "property": "Bader charges", "method": {"name": "r²SCAN+U (U = 2.3 eV on Co), with Bader's analysis of the density", "program": "our DFT code", "known_error": "In our tests on over 100 crystals, our DFT code's and VASP's mean charges of an element differed by 0.01 e in the median, and by about 0.3 e at most, in perchlorates, where our DFT code's match a calculation with all the electrons."}, "notes": ["A Bader charge is not an oxidation state: in a salt it's usually smaller, and in an alloy it also counts how the atoms share the space.", "Our own script averages the atoms' charges, and gives any maximum of the density on a bond between two like atoms of a non-metal or metalloid to those atoms.", "The remaining notes are on the crystal's structure and ground state.", "In our tests on five chlorides and bromides, the gap in r²SCAN with a U was up to 1.5 eV too narrow. We have tested no fluoride, whose gap may be several eV too narrow.", "r²SCAN+U can choose the wrong magnetic order, or give one to a crystal that really has none.", "With a U, an order of the d orbitals can distort a crystal far more than it really does."], "caution": "The crystal's structure or ground state is in some doubt; see the notes after the results.", "structure": {"cell": {"a": 10.061, "b": 6.055, "c": 5.807, "beta": 124.92}, "sites": [["Li", "2a", 0, 0, 0], ["Li", "2c", 0, 0, 0.5], ["Li", "4i", 0.3843, 0, 0.6336], ["Co", "4e", 0.25, 0.25, 0], ["F", "4i", 0.2451, 0, 0.7566], ["F", "4i", 0.2471, 0, 0.2351], ["F", "8j", 0.0078, 0.2335, 0.7581]], "relaxed_in": "r²SCAN+U (U = 2.3 eV on Co)", "starting_structure": "a guess, made by putting other elements into another crystal's structure, and relaxing or resizing it with learned potentials"}, "values": {"mean_charges_e": {"Li": 0.92, "Co": 1.52, "F": -0.84}, "mean_basin_volumes_Å3": {"Li": 3.0, "Co": 8.9, "F": 14.4}}, "ground_state": {"method": "r²SCAN+U", "program": "our DFT code", "energy_above_hull_meV_per_atom": 20, "magnetic_order": "antiferromagnetic", "kind_of_order_is_decided_in_this_method": false}, "notes_on_the_results": {"notes": ["The remaining notes are on the crystal's structure and ground state.", "The crystal's structure is within 0.1 Å of space group Imma.", "The crystal's relaxation began in space group Imma with 14 atoms in the primitive cell, and didn't keep that symmetry.", "The magnetic order is undecided, since the lowest states are too close to rank with confidence.", "The gap depends on the order: in r²SCAN+U and on the same k-points, another state, with a net moment of 3.0 μB per formula unit, has a gap that is 0.07 eV narrower."]}, "run_times": {"this_property": ["Our DFT code, r²SCAN+U single point with Bader charges (28 atoms, 144 k-points, spin-polarised): 63 s on 16 vCPUs (Intel Xeon)."]}}